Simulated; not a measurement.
{"formula": "C10H16O3", "space_group": "P2_1", "property": "Bader charges", "method": {"name": "r²SCAN+rVV10, with Bader's analysis of the density", "program": "our DFT code", "known_error": "In our tests on over 100 crystals, our DFT code's and VASP's mean charges of an element differed by 0.01 e in the median, and by about 0.3 e at most, in perchlorates, where our DFT code's match a calculation with all the electrons."}, "notes": ["Sites are numbered by element in the order of the structure's list, and are given only where an element's atoms differ by 0.05 e or more.", "A Bader charge is not an oxidation state: in a salt it's usually smaller, and in an alloy it also counts how the atoms share the space.", "Our own script averages the atoms' charges, and gives any maximum of the density on a bond between two like atoms of a non-metal or metalloid to those atoms.", "The remaining notes are on the crystal's structure and ground state.", "In a crystal of molecules, the gap in r²SCAN+rVV10 was typically 35 to 45% narrower than by G₀W₀ in our tests."], "values": {"mean_charges_e": {"C": 0.29, "H": 0.04, "O": -1.2}, "charges_of_unlike_sites_e": {"C1": 0.41, "C2": -0.02, "C3": 0.02, "C4": 0.04, "C5": -0.03, "C6": -0.04, "C7": -0.04, "C8": 1.62, "C9": 1.03, "C10": -0.07, "H1": 0.01, "H2": 0.03, "H3": 0.01, "H4": 0.04, "H5": 0.06, "H6": 0.05, "H7": 0.05, "H8": 0.03, "H9": 0.04, "H10": 0.02, "H11": 0.06, "H12": 0.03, "H13": 0.04, "H14": 0.09, "H15": 0.08, "H16": 0.04, "O1": -1.12, "O2": -1.26, "O3": -1.22}, "mean_basin_volumes_Å3": {"C": 8.0, "H": 6.6, "O": 17.5}}, "structure": {"cell": {"a": 5.884, "b": 8.282, "c": 9.888, "beta": 90.63}, "sites": [["C", "2a", 0.0027, 0, 0.2384], ["C", "2a", 0.014, 0.951, 0.0917], ["C", "2a", 0.0654, 0.3078, 0.2503], ["C", "2a", 0.163, 0.1404, 0.2755], ["C", "2a", 0.2398, 0.5248, 0.7161], ["C", "2a", 0.236, 0.4425, 0.2771], ["C", "2a", 0.2277, 0.1014, 0.4216], ["C", "2a", 0.2266, 0.9198, 0.4219], ["C", "2a", 0.4316, 0.4529, 0.1802], ["C", "2a", 0.4181, 0.0987, 0.8037], ["H", "2a", 0.0443, 0.5516, 0.9714], ["H", "2a", 0.0986, 0.349, 0.9289], ["H", "2a", 0.0046, 0.3154, 0.1456], ["H", "2a", 0.082, 0.8261, 0.6853], ["H", "2a", 0.0979, 0.1435, 0.4926], ["H", "2a", 0.1538, 0.5615, 0.2774], ["H", "2a", 0.1875, 0.9204, 0.0631], ["H", "2a", 0.2475, 0.5614, 0.6103], ["H", "2a", 0.3191, 0.6195, 0.7772], ["H", "2a", 0.3366, 0.4138, 0.7303], ["H", "2a", 0.3135, 0.4322, 0.3784], ["H", "2a", 0.3141, 0.1259, 0.2134], ["H", "2a", 0.2439, 0.0696, 0.8307], ["H", "2a", 0.3913, 0.1486, 0.4556], ["H", "2a", 0.4793, 0.191, 0.8748], ["H", "2a", 0.4255, 0.1482, 0.7017], ["O", "2a", 0.0994, 0.8641, 0.3184], ["O", "2a", 0.3222, 0.8283, 0.4994], ["O", "2a", 0.4645, 0.3532, 0.0919]], "relaxed_in": "r²SCAN+rVV10", "starting_structure": "a measured one from the Crystallography Open Database"}, "ground_state": {"method": "r²SCAN+rVV10", "program": "our DFT code", "energy_above_hull_meV_per_atom": 114, "magnetic_order": "none"}, "notes_on_the_results": {"notes": ["The remaining notes are on the crystal's structure and ground state.", "Its volume ends 9% smaller than in the measured structure from which it began. The calculation leaves out thermal and zero-point expansion."]}, "run_times": {"this_property": ["Our DFT code, r²SCAN+rVV10 single point with Bader charges (58 atoms, 90 k-points): 42 s on 16 vCPUs (Intel Xeon)."]}}